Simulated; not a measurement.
{"material": "amorphous Ga₀.₆Ta₀.₄O₁.₉ on monolayer MoSe₂", "family": "amorphous insulators on monolayer channels", "design": {"channel": "MoSe2", "host": "Ga", "guest": "Ta", "share": 0.4, "nitrogen": 0}, "what": "one periodic stack of amorphous Ga₀.₆Ta₀.₄O₁.₉ and monolayer MoSe₂, with two interfaces", "formula": "Ga26Mo12Ta18H8O88Se24", "method": "A stack is periodic, with one perfect trigonal prismatic sheet of 12 formula units between the two faces of a film of the insulator. The film was melted and quenched alone by the learned potential PET-MAD, with every mass set to 25 u, and four hydrogens on each face, which extra anions balance (two H₂O in an oxide). Restraints kept it within 21 Å, the anions apart, and each hydrogen on an anion near its face. That potential, with D3's dispersion, laid the sheet on the film and set the stack's height. Then r²SCAN+rVV10 relaxed its atoms for up to about eight steps at Γ, and r²SCAN at one other k-point lined up the sheet and the film's middle by the potentials at their atoms. The insulator's edges are medians over 6 cells of the glass alone, which PET-MAD quenched and r²SCAN relaxed. They are from PBE0 with 1/ε∞ of exact exchange, in one snapshot of PET-MAD's zero-point and 300 K vibrations. The sheet is cut from the 2H crystal, as r²SCAN+rVV10 relaxes that. Its edges are the free sheet's in HSE06, each moved as spin–orbit coupling moves r²SCAN's. The code is our DFT code, but for the crystal, the spin–orbit shifts and the glass's ε∞, which are VASP's.", "check_against_measurements": {"summary": "This method failed its check, against 20 barriers for holes by photoemission on MoS₂ and WS₂ of one or more layers. A change of insulator was 1.31 eV off (root mean square), where 0.5 was allowed and predicting no change gives 1.28. The values were 1.0 eV off, and the worst, one each of TiO₂ and ZnO, 2.5 eV. Three changes of channel on silica were 0.95 eV off, against 0.57. Six conduction edges by internal photoemission were from 0.4 eV too low to 1.4 eV too high. These figures are from before hydrogen was tethered to the anions in the melt. The channel's gap, which the barrier for electrons subtracts, is unchecked, as are the density, the permittivity and the bonds.", "properties": {}}, "caveats": ["The barriers rest on the dipoles of the film's faces, which the potential and the assumed amount of hydrogen set, and the standard errors leave that out. The potential feels no long-range field, and nothing keeps a film unpolarised. So a stack's barriers are for the film's middle, between faces whose own can differ by 2 eV. An insulator that is grown on a sheet may meet it quite differently, and its screening of the sheet's gap isn't included.", "A stack has a gap if r²SCAN gives it over 0.3 eV at its one k-point. The others are averaged in, and the mean is unsound if they are the majority.", "By our own rule, a cell is partly crystallised if its cations' strongest Bragg peak is over half a perfect crystal's. Glassy ones have 0.15 to 0.4 of it, and some lie between.", "The hybrid's gaps of these glasses can miss those of real films by about 2 eV either way. Silica's is 9.9 eV against a measured 8.9 (Afanas'ev and Stesmans, 2000).", "The quick quench leaves defects in some films, such as molecules of water, or silicon with under four anions."], "this_stack": {"electron_barrier_ev": 0.737, "hole_barrier_ev": 3.356, "r2scan_gap_at_one_k_point_ev": 1.722}, "mean_of_all_stacks": {"electron_barrier_ev": 0.911, "hole_barrier_ev": 3.182, "percent_with_a_gap": 100.0}, "partly_crystallised": false, "strongest_bragg_peak_of_the_cations": 0.208, "closest_pair_across_without_hydrogen": {"atoms": "Se–O", "angstrom": 2.79}, "hydrogens_on_no_anion": 0, "oxygens_with_two_or_more_hydrogens": 0, "quench_ps": 14.4, "structure_from_learned_potential": {"lattice_angstrom": [[11.46, 0.0, 0.0], [-5.73, 9.924, 0.0], [0.0, 0.0, 24.434]], "sites_fractional": [["Mo", 0.1747, 0.6756, 0.0695], ["Se", 0.8401, 0.3411, 0.0026], ["Se", 0.8412, 0.3424, 0.1377], ["Mo", 0.3414, 0.0091, 0.0692], ["Se", 0.0077, 0.6744, 0.0013], ["Se", 0.0085, 0.6779, 0.1373], ["Mo", 0.1747, 0.176, 0.0697], ["Se", 0.8417, 0.8439, 0.0014], ["Se", 0.8433, 0.8421, 0.1345], ["Mo", 0.3409, 0.5089, 0.0699], ["Se", 0.0083, 0.1765, 0.0015], ["Se", 0.0068, 0.1745, 0.1373], ["Mo", 0.5074, 0.8422, 0.0697], ["Se", 0.1745, 0.5086, 0.0019], ["Se", 0.1744, 0.5093, 0.1375], ["Mo", 0.5074, 0.3428, 0.0704], ["Se", 0.1763, 0.0112, 0.001], ["Se", 0.1742, 0.0077, 0.1362], ["Mo", 0.6745, 0.6757, 0.0689], ["Se", 0.3409, 0.3422, 0.0025], ["Se", 0.3404, 0.3424, 0.1378], ["Mo", 0.8408, 0.0095, 0.069], ["Se", 0.507, 0.6753, 0.0016], ["Se", 0.509, 0.6762, 0.1372], ["Mo", 0.6735, 0.1754, 0.0704], ["Se", 0.3414, 0.8423, 0.0016], ["Se", 0.3409, 0.8427, 0.1373], ["Mo", 0.842, 0.5094, 0.0701], ["Se", 0.5081, 0.1774, 0.0027], ["Se", 0.5064, 0.1752, 0.1379], ["Mo", 0.0094, 0.8426, 0.0681], ["Se", 0.6748, 0.5077, 0.0027], ["Se", 0.6754, 0.511, 0.1377], ["Mo", 0.0083, 0.3426, 0.0698], ["Se", 0.673, 0.0096, 0.0019], ["Se", 0.6744, 0.0087, 0.1373], ["O", 0.8348, 0.0957, 0.7543], ["O", 0.2075, 0.8332, 0.3743], ["O", 0.2382, 0.0687, 0.6537], ["Ta", 0.0665, 0.8843, 0.4045], ["Ga", 0.6544, 0.7078, 0.7466], ["Ga", 0.3346, 0.0175, 0.6067], ["O", 0.6422, 0.3514, 0.6329], ["O", 0.9855, 0.4915, 0.8826], ["O", 0.3347, 0.3185, 0.3442], ["O", 0.9312, 0.9076, 0.3687], ["O", 0.9643, 0.1216, 0.5619], ["O", 0.5038, 0.3853, 0.894], ["Ga", 0.1747, 0.6624, 0.6093], ["Ta", 0.4324, 0.7429, 0.5037], ["Ta", 0.2633, 0.1501, 0.4843], ["O", 0.7311, 0.2882, 0.8144], ["O", 0.4836, 0.3139, 0.7862], ["Ga", 0.6628, 0.6828, 0.5431], ["Ga", 0.8771, 0.462, 0.8253], ["Ta", 0.6267, 0.09, 0.5336], ["Ta", 0.698, 0.2546, 0.4016], ["O", 0.0612, 0.8719, 0.7327], ["Ta", 0.3618, 0.0209, 0.3572], ["O", 0.946, 0.0743, 0.3028], ["O", 0.2579, 0.1139, 0.8611], ["O", 0.0584, 0.022, 0.4631], ["Ta", 0.4302, 0.9424, 0.7483], ["Ga", 0.2334, 0.4451, 0.6793], ["O", 0.8722, 0.3254, 0.6577], ["O", 0.8312, 0.8076, 0.5142], ["O", 0.1, 0.2866, 0.6466], ["O", 0.7593, 0.4293, 0.3688], ["Ta", 0.8667, 0.065, 0.3769], ["Ta", 0.7399, 0.5271, 0.6544], ["Ga", 0.6254, 0.2946, 0.7573], ["Ga", 0.3991, 0.4142, 0.7568], ["O", 0.8668, 0.5544, 0.4901], ["O", 0.5312, 0.7903, 0.4411], ["O", 0.3392, 0.6876, 0.5867], ["O", 0.1834, 0.1709, 0.2428], ["O", 0.7251, 0.8574, 0.233], ["O", 0.5936, 0.5278, 0.4056], ["Ta", 0.1458, 0.1509, 0.6805], ["O", 0.0726, 0.5174, 0.4018], ["O", 0.4087, 0.5992, 0.6756], ["O", 0.0016, 0.0308, 0.8389], ["Ga", 0.7987, 0.0063, 0.6915], ["O", 0.1432, 0.5542, 0.6752], ["Ta", 0.1057, 0.3503, 0.4486], ["O", 0.5258, 0.2041, 0.3657], ["O", 0.9637, 0.0232, 0.6715], ["O", 0.7779, 0.6806, 0.3058], ["O", 0.9551, 0.7026, 0.3919], ["O", 0.7675, 0.0568, 0.8724], ["O", 0.5125, 0.1169, 0.8777], ["O", 0.785, 0.5624, 0.8267], ["O", 0.9869, 0.8954, 0.2428], ["Ga", 0.2258, 0.6836, 0.3955], ["Ga", 0.8363, 0.0114, 0.8151], ["Ga", 0.4505, 0.4689, 0.4506], ["Ga", 0.5466, 0.2197, 0.2797], ["O", 0.0061, 0.8363, 0.5959], ["Ta", 0.9498, 0.7244, 0.5341], ["O", 0.2895, 0.0467, 0.4308], ["O", 0.4954, 0.5925, 0.5091], ["O", 0.561, 0.1415, 0.7148], ["O", 0.2463, 0.4581, 0.759], ["O", 0.5824, 0.3897, 0.2774], ["O", 0.2843, 0.0755, 0.5466], ["Ga", 0.9187, 0.2213, 0.6086], ["O", 0.5617, 0.9729, 0.7958], ["Ga", 0.4483, 0.2251, 0.86], ["Ga", 0.9122, 0.4293, 0.5214], ["Ga", 0.3349, 0.5031, 0.3403], ["O", 0.3572, 0.6817, 0.3508], ["O", 0.3149, 0.0047, 0.7765], ["O", 0.7178, 0.689, 0.891], ["Ga", 0.6095, 0.5214, 0.8511], ["Ga", 0.6729, 0.2045, 0.6508], ["Ta", 0.8552, 0.8721, 0.2868], ["O", 0.1884, 0.2739, 0.4888], ["O", 0.46, 0.8907, 0.6759], ["O", 0.3214, 0.3381, 0.6908], ["O", 0.0667, 0.4173, 0.5113], ["O", 0.9334, 0.1747, 0.4545], ["O", 0.225, 0.8374, 0.6342], ["Ga", 0.534, 0.8281, 0.3672], ["O", 0.0442, 0.8306, 0.8431], ["O", 0.9371, 0.6282, 0.6686], ["Ta", 0.4925, 0.762, 0.6419], ["O", 0.643, 0.5829, 0.6958], ["O", 0.5292, 0.5722, 0.7936], ["O", 0.4734, 0.9507, 0.368], ["O", 0.3078, 0.7609, 0.767], ["O", 0.0759, 0.819, 0.4821], ["O", 0.1605, 0.1397, 0.7565], ["O", 0.7031, 0.9097, 0.3373], ["Ga", 0.1949, 0.5853, 0.7629], ["O", 0.6713, 0.184, 0.2536], ["O", 0.4262, 0.3081, 0.4758], ["O", 0.7739, 0.1654, 0.366], ["O", 0.5231, 0.0987, 0.5988], ["O", 0.7239, 0.0055, 0.5234], ["O", 0.2727, 0.6897, 0.4702], ["Ta", 0.1689, 0.1931, 0.3191], ["Ga", 0.9154, 0.5338, 0.4135], ["O", 0.2978, 0.4683, 0.4182], ["O", 0.7477, 0.6078, 0.5825], ["Ta", 0.8943, 0.0124, 0.4996], ["O", 0.0678, 0.2296, 0.3773], ["O", 0.847, 0.3521, 0.449], ["Ga", 0.6558, 0.1141, 0.8492], ["O", 0.6523, 0.8259, 0.6955], ["O", 0.4654, 0.9141, 0.5268], ["O", 0.0217, 0.6028, 0.568], ["Ga", 0.0638, 0.8221, 0.6627], ["O", 0.7673, 0.4392, 0.7241], ["O", 0.384, 0.0631, 0.2826], ["O", 0.5041, 0.5799, 0.3099], ["O", 0.7865, 0.9414, 0.4345], ["O", 0.7436, 0.08, 0.6365], ["O", 0.5997, 0.7801, 0.5808], ["O", 0.1881, 0.3962, 0.2939], ["O", 0.602, 0.1569, 0.4682], ["O", 0.7906, 0.8242, 0.793], ["Ta", 0.6266, 0.5263, 0.33], ["Ga", 0.8645, 0.7473, 0.8401], ["Ta", 0.1414, 0.9798, 0.7945], ["O", 0.1774, 0.0369, 0.3456], ["Ga", 0.9487, 0.4771, 0.6992], ["O", 0.7982, 0.2631, 0.5574], ["O", 0.0122, 0.5131, 0.7708], ["H", 0.1192, 0.0774, 0.2323], ["H", 0.657, 0.8729, 0.2487], ["H", 0.7605, 0.2596, 0.2582], ["H", 0.2114, 0.4188, 0.2559], ["H", 0.0555, 0.1196, 0.8544], ["H", 0.2281, 0.0769, 0.8975], ["H", 0.6841, 0.7499, 0.8979], ["H", 0.9553, 0.513, 0.9158]]}, "structure_after_r2scan": {"lattice_angstrom": [[11.46, 0.0, 0.0], [-5.73, 9.924, 0.0], [0.0, 0.0, 24.434]], "sites_fractional": [["Mo", 0.1871, 0.6985, 0.0688], ["Se", 0.8518, 0.3634, 0.0032], ["Se", 0.8547, 0.3657, 0.1379], ["Mo", 0.3549, 0.032, 0.069], ["Se", 0.0197, 0.6957, 0.0001], ["Se", 0.0216, 0.7011, 0.137], ["Mo", 0.187, 0.199, 0.0691], ["Se", 0.8538, 0.8664, 0.9998], ["Se", 0.8577, 0.866, 0.1342], ["Mo", 0.3539, 0.5321, 0.0693], ["Se", 0.0212, 0.1998, 0.0006], ["Se", 0.0199, 0.1973, 0.1373], ["Mo", 0.5208, 0.8654, 0.069], ["Se", 0.1871, 0.5314, 0.0012], ["Se", 0.1876, 0.5326, 0.1374], ["Mo", 0.5202, 0.3661, 0.0708], ["Se", 0.1899, 0.0339, 0.0002], ["Se", 0.1858, 0.0291, 0.1352], ["Mo", 0.6881, 0.6989, 0.0684], ["Se", 0.3546, 0.3656, 0.002], ["Se", 0.352, 0.3655, 0.1381], ["Mo", 0.8539, 0.0327, 0.0682], ["Se", 0.5204, 0.6985, 0.0008], ["Se", 0.5219, 0.6988, 0.1369], ["Mo", 0.6857, 0.1975, 0.0709], ["Se", 0.3544, 0.8655, 0.0008], ["Se", 0.354, 0.8648, 0.1371], ["Mo", 0.8543, 0.5327, 0.07], ["Se", 0.5215, 0.2012, 0.0027], ["Se", 0.5183, 0.1978, 0.1388], ["Mo", 0.0214, 0.8643, 0.0667], ["Se", 0.6865, 0.5294, 0.0023], ["Se", 0.6885, 0.5349, 0.1382], ["Mo", 0.0212, 0.365, 0.0695], ["Se", 0.6858, 0.0334, 0.0013], ["Se", 0.6878, 0.0302, 0.1376], ["O", 0.8298, 0.0882, 0.7518], ["O", 0.2121, 0.8329, 0.3736], ["O", 0.2344, 0.0631, 0.6546], ["Ta", 0.0701, 0.8799, 0.405], ["Ga", 0.6471, 0.6988, 0.7456], ["Ga", 0.3312, 0.0118, 0.6076], ["O", 0.6384, 0.3453, 0.6321], ["O", 0.9804, 0.4915, 0.8812], ["O", 0.332, 0.3167, 0.3482], ["O", 0.9325, 0.9003, 0.3704], ["O", 0.9609, 0.1178, 0.562], ["O", 0.4977, 0.3811, 0.8927], ["Ga", 0.17, 0.6558, 0.6099], ["Ta", 0.4279, 0.7371, 0.5027], ["Ta", 0.261, 0.1443, 0.485], ["O", 0.7226, 0.2835, 0.8143], ["O", 0.4713, 0.3032, 0.7851], ["Ga", 0.6598, 0.6786, 0.5421], ["Ga", 0.8685, 0.4576, 0.8252], ["Ta", 0.6265, 0.0819, 0.5356], ["Ta", 0.6912, 0.2466, 0.4021], ["O", 0.0567, 0.8668, 0.7325], ["Ta", 0.3668, 0.0236, 0.3568], ["O", 0.9504, 0.0662, 0.3043], ["O", 0.2512, 0.1071, 0.8611], ["O", 0.0576, 0.018, 0.4636], ["Ta", 0.4244, 0.9354, 0.7474], ["Ga", 0.2265, 0.437, 0.6801], ["O", 0.8652, 0.3175, 0.6589], ["O", 0.8291, 0.8028, 0.514], ["O", 0.0915, 0.2786, 0.6479], ["O", 0.7551, 0.4237, 0.3691], ["Ta", 0.8632, 0.0598, 0.376], ["Ta", 0.7339, 0.5207, 0.6538], ["Ga", 0.6163, 0.2887, 0.7573], ["Ga", 0.3911, 0.4068, 0.7576], ["O", 0.8658, 0.5509, 0.4897], ["O", 0.5288, 0.79, 0.4409], ["O", 0.3325, 0.6775, 0.5862], ["O", 0.1911, 0.1714, 0.244], ["O", 0.735, 0.8502, 0.2348], ["O", 0.5932, 0.5227, 0.4074], ["Ta", 0.1379, 0.1418, 0.6808], ["O", 0.0731, 0.5115, 0.4012], ["O", 0.4004, 0.591, 0.6759], ["O", 0.9877, 0.0137, 0.8399], ["Ga", 0.7913, 0.9961, 0.6895], ["O", 0.1365, 0.547, 0.6759], ["Ta", 0.1039, 0.3475, 0.4474], ["O", 0.5163, 0.2018, 0.3735], ["O", 0.9566, 0.0125, 0.67], ["O", 0.7795, 0.6703, 0.309], ["O", 0.9629, 0.6976, 0.392], ["O", 0.7617, 0.0521, 0.8702], ["O", 0.5047, 0.1115, 0.8769], ["O", 0.7781, 0.5599, 0.8258], ["O", 0.9967, 0.8834, 0.2472], ["Ga", 0.2242, 0.6802, 0.3942], ["Ga", 0.8287, 0.0044, 0.8132], ["Ga", 0.4465, 0.4623, 0.4506], ["Ga", 0.5458, 0.2173, 0.2671], ["O", 0.0034, 0.8298, 0.5958], ["Ta", 0.9456, 0.7183, 0.5339], ["O", 0.2858, 0.0385, 0.4322], ["O", 0.4919, 0.5891, 0.5083], ["O", 0.5544, 0.1354, 0.7147], ["O", 0.2392, 0.4512, 0.7596], ["O", 0.5793, 0.384, 0.2772], ["O", 0.2802, 0.0711, 0.5481], ["Ga", 0.9141, 0.2165, 0.6086], ["O", 0.5543, 0.9651, 0.7954], ["Ga", 0.4414, 0.2205, 0.8595], ["Ga", 0.9094, 0.4238, 0.5206], ["Ga", 0.337, 0.5006, 0.3406], ["O", 0.357, 0.6786, 0.3504], ["O", 0.3107, 0.9989, 0.7762], ["O", 0.7147, 0.6885, 0.8906], ["Ga", 0.6059, 0.521, 0.8525], ["Ga", 0.6668, 0.1977, 0.6515], ["Ta", 0.8631, 0.8621, 0.2886], ["O", 0.1861, 0.2694, 0.4869], ["O", 0.4566, 0.8848, 0.6748], ["O", 0.3126, 0.3291, 0.6917], ["O", 0.0639, 0.4124, 0.5106], ["O", 0.931, 0.1691, 0.454], ["O", 0.2206, 0.8308, 0.635], ["Ga", 0.533, 0.8254, 0.3665], ["O", 0.0402, 0.8216, 0.8414], ["O", 0.9303, 0.6214, 0.6687], ["Ta", 0.4852, 0.7528, 0.6412], ["O", 0.6336, 0.5744, 0.6939], ["O", 0.5234, 0.5646, 0.793], ["O", 0.4785, 0.9526, 0.3664], ["O", 0.3015, 0.754, 0.7653], ["O", 0.0737, 0.8151, 0.483], ["O", 0.1477, 0.129, 0.7568], ["O", 0.7029, 0.907, 0.3373], ["Ga", 0.1871, 0.5783, 0.7626], ["O", 0.6804, 0.1866, 0.2542], ["O", 0.4237, 0.3036, 0.4775], ["O", 0.77, 0.16, 0.3667], ["O", 0.5193, 0.0941, 0.5992], ["O", 0.7213, 0.9955, 0.5234], ["O", 0.2695, 0.6907, 0.4693], ["Ta", 0.1688, 0.1904, 0.3197], ["Ga", 0.9133, 0.5259, 0.4127], ["O", 0.2973, 0.4692, 0.4192], ["O", 0.7442, 0.6023, 0.5817], ["Ta", 0.8944, 0.01, 0.499], ["O", 0.0642, 0.2297, 0.3765], ["O", 0.8442, 0.3472, 0.4485], ["Ga", 0.6477, 0.1078, 0.8489], ["O", 0.6452, 0.817, 0.6947], ["O", 0.4632, 0.9063, 0.5299], ["O", 0.0174, 0.596, 0.5683], ["Ga", 0.0587, 0.8158, 0.6629], ["O", 0.7589, 0.4329, 0.7239], ["O", 0.3893, 0.0659, 0.2821], ["O", 0.5074, 0.5765, 0.3118], ["O", 0.7862, 0.9364, 0.4342], ["O", 0.7371, 0.0732, 0.6349], ["O", 0.597, 0.7721, 0.5819], ["O", 0.1919, 0.3939, 0.2938], ["O", 0.6041, 0.1487, 0.47], ["O", 0.7841, 0.8168, 0.7908], ["Ta", 0.6265, 0.5173, 0.3319], ["Ga", 0.8604, 0.7459, 0.8399], ["Ta", 0.1373, 0.9731, 0.795], ["O", 0.1809, 0.0368, 0.3459], ["Ga", 0.9407, 0.4704, 0.6996], ["O", 0.7977, 0.2578, 0.5574], ["O", 0.0046, 0.5085, 0.7707], ["H", 0.1343, 0.0767, 0.2331], ["H", 0.6638, 0.8625, 0.2497], ["H", 0.7663, 0.2683, 0.251], ["H", 0.2076, 0.4175, 0.2555], ["H", 0.0321, 0.0849, 0.8665], ["H", 0.2241, 0.0693, 0.8977], ["H", 0.6826, 0.7474, 0.9034], ["H", 0.9383, 0.4663, 0.9168]]}, "definitions": "The barrier for holes is the channel's valence edge less the insulator's, and that for electrons is the insulator's conduction edge less the channel's. By our own rule, the glass's valence edge passes over one filled level for every 20 anions, which in oxides usually puts it 0.2 to 0.7 eV under the highest, and with nitrogen can put it further. Its conduction edge passes over up to as many empty levels that are spread over fewer than ten atoms.", "run_times": ["r²SCAN and HSE06 on the channel in our DFT code, 2 runs (3 to 12 atoms): 10 to 58 s each on 16 vCPUs (AMD EPYC).", "melt, quench and vibrations of the glass with PET-MAD, 6 runs (110 atoms): 1,133 to 1,298 s each on 4 vCPUs (Intel Xeon).", "r²SCAN relaxation of the glass in our DFT code, 6 runs (110 atoms): 248 to 396 s each on 16 vCPUs (AMD EPYC, Intel Xeon).", "levels of the glass in our DFT code, once with HSE06 and twice with dielectric-dependent PBE0, 6 runs (110 atoms): 344 to 570 s each on 16 vCPUs (AMD EPYC).", "melt and quench of the film with PET-MAD, 16 runs (140 atoms): 1,173 to 3,253 s each on 4 vCPUs (AMD EPYC, Intel Xeon).", "relaxation of the sheet on the film with PET-MAD and D3, 16 runs (176 atoms): 311 to 1,115 s each on 4 vCPUs (AMD EPYC, Intel Xeon).", "r²SCAN+rVV10 relaxation of the stack in our DFT code, 16 runs (176 atoms): 82 to 268 s each on 16 vCPUs (AMD EPYC, Intel Xeon)."]}